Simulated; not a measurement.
{"formula": "Cs2AgVS4", "space_group": "Fddd", "property": "the gap in a hybrid made for molecules, with unscreened exchange at long range", "method": {"name": "a long-range corrected hybrid, starting from the crystal as relaxed in r²SCAN+rVV10", "program": "dft", "settings": {"hybrid": "LC-wPBE"}, "run_in": "LC-ωPBE", "as_run": ["The DFT code calculated the crystal as relaxed in r²SCAN+rVV10, with no atom moved, in LC-ωPBE, which has no exact exchange at short range and 100% at long range, on PBE."], "in_general": "CAM-B3LYP (Yanai et al., 2004) and LC-ωPBE (Vydrov and Scuseria, 2006) lack a crystal's screening. Spin–orbit coupling and zero-point motion are left out. Allowing for those, in our tests CAM-B3LYP's gaps were 1 to 3 eV too wide in semiconductors and main-group oxides, and LC-ωPBE's 4 to 5, reaching 5 and 7 with partly filled d shells. CAM-B3LYP was within about 1 eV in alkali halides and alkaline-earth fluorides. The DFT code gives the levels and the moments. Our own scripts find the band edges, taking levels between the k-mesh's points from a like hybrid of shorter range."}, "notes": ["The DFT code calculated the crystal as relaxed in r²SCAN+rVV10, with no atom moved, in LC-ωPBE, which has no exact exchange at short range and 100% at long range, on PBE."], "structure": {"origin_choice": 2, "cell": {"a": 5.812, "b": 13.916, "c": 23.981}, "sites": [["Cs", "16g", 0.125, 0.125, 0.4448], ["Ag", "8a", 0.125, 0.125, 0.125], ["V", "8b", 0.125, 0.125, 0.625], ["S", "32h", 0.0799, 0.2823, 0.9283]], "relaxed_in": "r²SCAN+rVV10", "starting_structure": "a measured one from the Crystallography Open Database"}, "values": {"band_gap_by_LC-ωPBE_in_eV": 7.16}, "notes_on_the_results": {"notes": ["Band gap (LC-ωPBE): 7.16 eV, indirect, from a point near k = (0.52, 0, 0.05) to the zone-boundary point k = (0, 1, 0). The least direct gap is 7.42 eV, at a point near k = (0.52, 0, 0.05). r²SCAN+rVV10's own gap is 1.61 eV, from a point near k = (0.52, 0, 0.05) to Γ, and its least direct gap is 1.79 eV. Here k is in the reciprocal axes of the conventional cell."]}, "run_times": {"this_calculation": ["LC-ωPBE single point (16 atoms, 24 k-points): 2.1 min on 16 vCPUs (Intel Xeon).", "The DFT code, double-range-separated hybrid single point with band energies (16 atoms, 24 k-points, bands at 1 k-point): 92 s on 16 vCPUs (AMD EPYC).", "Together these used 58 vCPU-minutes."]}}